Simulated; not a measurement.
{"formula": "Ba2Sn3O8", "space_group": "C2/m", "property": "refractive index and optical absorption", "method": {"name": "r²SCAN by independent particles, moved to HSE06's gap, without excitons, local fields, phonons or spin–orbit coupling", "program": "dft", "known_error": "In our tests on 54 crystals with direct gaps over 1.2 eV, it missed the refractive index measured below the gap by 3% on average, while Abbe numbers were about a quarter too high, and absorption near the edge was often only half the measured."}, "notes": ["The onsets share the error of HSE06's gap. In our tests on 31 oxides and halides of Zn, Cd, Ga, In, Ge, Sn or Sb, HSE06's gap was nearly always narrower than the measured one, by 0.55 eV on average.", "Coordinates of k are in the reciprocal axes of the conventional cell.", "The remaining notes are on the crystal's structure and ground state.", "The gap in r²SCAN is typically 20 to 30% too narrow, by our tests."], "values": {"refractive_index_at_long_wavelengths": 1.84, "electronic_permittivity": 3.4, "refractive_index_at_589_nm": 1.87, "refractive_index_at_589_nm_by_polarisation": {"at 3° from a": 1.86, "nearly perpendicular to the ab plane": 1.88, "along b": 1.89}, "birefringence_at_long_wavelengths": 0.03, "birefringence_at_589_nm": 0.032, "abbe_number": 38, "onset_of_direct_absorption_at_1_per_μm_eV": 4.46, "onset_above_band_gap_eV": 0.6, "onset_of_direct_absorption_at_10_per_μm_eV": 5.29, "direct_absorption_at_589_nm_per_μm": 0, "efficiency_of_an_ideal_solar_cell_0.5_μm_thick_by_direct_absorption_percent": 0.0}, "structure": {"cell": {"a": 12.628, "b": 6.488, "c": 5.476, "beta": 110.01}, "sites": [["Ba", "4i", 0.2821, 0, 0.8319], ["Sn", "2a", 0, 0, 0], ["Sn", "4h", 0, 0.2594, 0.5], ["O", "4i", 0.0914, 0, 0.4032], ["O", "4i", 0.3965, 0, 0.5215], ["O", "8j", 0.0929, 0.217, 0.8853]], "relaxed_in": "r²SCAN", "starting_structure": "a calculated one, made by putting other elements into a structure from the Materials Project or the Crystallography Open Database and relaxing it with the learned potential PET-OMat"}, "ground_state": {"method": "r²SCAN", "program": "dft", "energy_above_hull_meV_per_atom": 46, "magnetic_order": "none"}, "notes_on_the_results": {"notes": ["Every transition is moved up by 1.03 eV, which makes the least direct gap 4.40 eV, as in HSE06. The band gap in HSE06 is 3.87 eV, and without phonons nothing is absorbed between the two.", "The transition across r²SCAN's least direct gap, at a point near k = (0.11, 0, −0.02), is weak: its Kane energy 2|p|²/m is 0.39 eV, as a mean over polarisations. The first transition at that point whose mean Kane energy is 1 eV or more lies 0.23 eV higher.", "Some polarisation reaches 1 per μm at 4.42 eV, and at 4.61 eV all of them do, a spread of 0.20 eV.", "Up to 11 eV, the mean ε₂, smoothed, has a peak of 4.3 at 9.8 eV."]}, "run_times": {"this_property": ["HSE06 single point with band energies (13 atoms, 48 k-points, bands at 3 k-points): 1.9 min on 16 vCPUs (Intel Xeon).", "r²SCAN single point with independent-particle optics, 2 runs (13 atoms, 80 k-points): 13 s (1 k-point for the optics, 33 empty bands) and 3.8 min (54 empty bands) on 4 vCPUs (AMD EPYC).", "Together these used 47 vCPU-minutes."]}}